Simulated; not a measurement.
{"formula": "Fr2AuBr7", "space_group": "I4/mmm", "property": "band gap", "method": {"name": "HSE06, without phonons or spin–orbit coupling, but for the values that name the coupling", "program": "dft", "known_error": "In our one test on a compound with trivalent Cu, Ag or Au, the mixed-valent AgO, HSE06's gap was a few tenths of an eV narrower than the measured one, though it often overstates other metals' gaps between d levels."}, "notes": ["HSE06's band edges were sought on its k-mesh, at points where the ground state's bands lie at or near their edges, and where its own levels pointed to a narrower gap. So a place that symmetry doesn't fix is usually taken from those bands, and is only rough.", "The change that spin–orbit coupling makes to the gap is from HSE06 made self-consistent with it.", "Coordinates of k are in the reciprocal axes of the conventional cell.", "The remaining notes are on the crystal's structure and ground state.", "Nearly all the compounds of Fr from which the hull is built are copies of like elements' compounds, so a missing competing phase is likelier than usual."], "structure": {"cell": {"a": 8.018, "c": 11.298}, "sites": [["Fr", "4d", 0, 0.5, 0.25], ["Au", "2a", 0, 0, 0], ["Br", "2b", 0, 0, 0.5], ["Br", "4e", 0, 0, 0.2738], ["Br", "8h", 0.2172, 0.2172, 0]], "relaxed_in": "r²SCAN+rVV10", "starting_structure": "a guess, made by putting other elements into another crystal's structure, with its cell estimated from like compounds, by learned potentials and a fit to DFT's volumes"}, "values": {"band_gap_eV": 1.95, "gap_type": "indirect", "valence_top_at": "near k = (0.55, 0.09, 0)", "conduction_bottom_at": "zone-boundary point k = (0.5, 0.5, 0)", "least_direct_gap_eV": 2.03, "least_direct_gap_at": "near k = (0.5, 0.5, 0.41)", "band_gap_with_spin_orbit_eV": 1.92, "least_direct_gap_with_spin_orbit_eV": 2.02}, "ground_state": {"method": "r²SCAN+rVV10", "program": "dft", "energy_above_hull_meV_per_atom": 0, "band_gap_eV": 1.39, "band_gap_with_spin_orbit_eV": 1.28, "magnetic_order": "none"}, "notes_on_the_results": {"notes": ["In hindsight, the test on AgO probably shows no error of HSE06's."]}, "run_times": {"this_property": ["HSE06 single point with band energies, 2 runs (10 atoms, 75 k-points): 19 s (bands at 1 k-point) and 27 s (bands at 8 k-points) on 32 vCPUs (Intel Xeon).", "HSE06 single point with band energies (10 atoms, 2×2×2 k-mesh, bands at 2 k-points): 11 s on 16 vCPUs (Intel Xeon).", "HSE06+SOC single point with band energies (10 atoms, 2×2×2 k-mesh, bands at 2 k-points): 5.5 min on 32 vCPUs (Intel Xeon).", "Together these used 3.4 vCPU-hours."]}}